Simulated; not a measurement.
{"material": "I4/mmm ZrAl₃(001) on Pm-3n W(100)", "family": "joints between two conductors", "design": {"substrate": "W Pm-3n", "film": "ZrAl3", "fit": 1}, "method": "One abrupt interface between two stoichiometric slabs in vacuum, at 0 K, with the film strained to the substrate. Indices are on the axes of each space group's standard setting. Each crystal was relaxed beforehand in r²SCAN+rVV10 in VASP. The learned potential PET-MAD ranked its faces and endings, and with D3 chose the arrangement, and but for magnetic metals and some other magnets set the film's thinning and inner displacements and each slab's far face, which DFT holds as they are. r²SCAN+rVV10 in our DFT code (PAW, 480 eV, dipole correction) relaxed up to 6 Å on each side of the interface, and the same atoms of each slab alone, for up to three pairs of endings. The values are those of the pair with the highest work of separation less the cost of its two cuts, which is the potential's less what the bare slabs gain in DFT.", "check_against_measurements": {"summary": "The works were compared with published values for 30 pairs. The 6 pairs of solid elements, whose values rest on estimated surface energies, were 0.27 J/m² off (root mean square), but the 24 of a metal on a carbide, nitride or boride, mostly measured as liquid drops and then raised by 28% (the median by which the solid metals' calculated surface energies exceed their liquids' measured surface tensions), were 1.3 J/m² too high on average, and their differences hardly beat predicting none (1.15 against 1.26 J/m²). The work functions of 41 faces, nearly all of elements, were 0.31 eV off, and 0.11 eV too low on average. Works between other compounds, and the distance, are unchecked. About a fifth of the library was added after this comparison: most of its magnets, ordered alloys and semimetals, every crystal of over 24 atoms, and those with Pr, Nd or a noble gas.", "properties": {"work of separation": {"bar": "missed, with an error in a change of 1.18 J/m², against a bar of 0.45 and 1.44 for predicting no change", "least_change_taken_as_resolved": "1.45 J/m²"}, "contact potential": {"bar": "missed, with an error in a change of 0.41 eV, against a bar of 0.30 and 0.82 for predicting no change", "least_change_taken_as_resolved": "0.45 eV"}}}, "warnings": ["Nothing tests how far the two crystals would react in time, or whether this interface could be grown. Other faces, endings or oxygen contents can give very different values."], "caution": "Some of these results are doubtful; see the notes after them.", "substrate": {"formula": "W", "space_group": "Pm-3n", "lattice_lengths_A": [5.037, 5.037, 5.037], "face": "(100)", "cells_in_the_ending": 1, "outer_planes_before_relaxing": "W, W₃ at 1.3 Å, W at 2.5 Å", "bare_work_function_eV": 4.4}, "film": {"formula": "ZrAl3", "space_group": "I4/mmm", "lattice_lengths_A": [3.994, 3.994, 17.179], "face": "(001)", "cells_in_the_ending": 1, "outer_planes_before_relaxing": "Al₂, ZrAl at 2.2 Å", "on_the_relaxed_bare_face": "each element's outermost atom lies at a depth of 0.0 Å for Al and 2.1 Å for Zr", "note": "The lattice lengths are the unstrained crystal's, and the bare levels the strained film's.", "bare_work_function_eV": 4.22}, "fit": "8 cells of ZrAl₃(001) on 5 of W(100), with [110] along [012], in 126.9 Å² and 228 atoms; the film is strained by −0.3% and −0.3% in the plane and +0.3% along its normal", "values": {"work_of_separation_J_per_m2": 4.16, "shortest_distance_across_A": 2.41, "contact_potential_eV": -0.18}, "standard_errors": {"work_of_separation_J_per_m2": 0.01, "contact_potential_eV": 0.36, "shortest_distance_across_A": 0.06}, "definitions": {"work_of_separation_J_per_m2": "The energy to part the interface into two relaxed slabs, with the film still strained.", "shortest_distance_across_A": "The shortest distance between an atom of the substrate and one of the film.", "contact_potential_eV": "The film's work function less the substrate's, on the bare faces that join.", "standard_errors": "Rough allowances for tied endings, a field in a slab, charge in r²SCAN's bands or a semimetal's gap on the k-mesh. They aren't statistical, and leave out the method's own error."}, "search": ["the learned potential PET-MAD, with D3's dispersion, relaxed 32 placings of 4 pairs of endings, and has a work of separation of 4.54 J/m² for this one", "W ends, before relaxing and in one cell of its face, in W, W₃ at 1.3 Å, W at 2.5 Å", "ZrAl₃ ends, before relaxing and in one cell of its face, in Al₂, ZrAl at 2.2 Å"], "other_endings": ["in the same DFT with W ending in W₃, W at 1.3 Å, W₃ at 2.5 Å, which ranks 0.05 J/m² behind: contact potential −0.90 eV and work of separation 4.14 J/m², with a bare work function of 5.13 eV for W and Al–W nearest across (its joined cell's furthest atom, of Al, moved 0.70 Å)", "in the same DFT with W ending in W₃, W at 1.3 Å, W₃ at 2.5 Å and ZrAl₃ ending in ZrAl, Al₂ at 2.2 Å, which ranks 0.16 J/m² behind: contact potential −0.87 eV and work of separation 4.01 J/m², with a bare work function of 5.13 eV for W, a bare work function of 4.26 eV for ZrAl₃ and Al–W nearest across (its joined cell's furthest atom, of Zr, moved 1.06 Å; less sure, for the start of a reaction or of mixing)", "another pair of endings ties with the first, in this ranking or in the potential's alone, so its values could have come first"], "bonding": "shortest distance across 2.41 Å (Al–W, the film's atom first); contacts within 1.17 times their covalent radii and 0.7 Å of both atoms' shortest: Al–W 53.6 per nm² at 2.41–3.25 Å, Zr–W 3.9 per nm² at 2.98–3.43 Å", "structure": {"cell_A": [[5.037, 10.074, 0.0], [-10.074, 5.037, 0.0], [0.0, 0.0, 40.96]], "symbols": "W W W W W W W W W W W W W W W W W W W W W W W W W W W W W W W W W W W W W W W W W W W W W W W W W W W W W W W W W W W W W W W W W W W W W W W W W W W W W W W W W W W W W W W W W W W W W W W W W W W W Al Zr Al Al Zr Al Al Al Al Zr Al Al Zr Al Al Al Al Zr Al Al Zr Al Al Al Al Zr Al Al Zr Al Al Al Al Zr Al Al Zr Al Al Al Al Zr Al Al Zr Al Al Al Al Zr Al Al Zr Al Al Al Al Zr Al Al Zr Al Al Al Al Zr Al Al Zr Al Al Al Al Zr Al Al Zr Al Al Al Al Zr Al Al Zr Al Al Al Al Zr Al Al Zr Al Al Al Al Zr Al Al Zr Al Al Al Al Zr Al Al Zr Al Al Al Al Zr Al Al Zr Al Al Al Al Zr Al Al Zr Al Al Al", "substrate_atoms": 100, "positions_from_the_learned_potential_A": [[-2.52, 7.56, 6.69], [-3.77, 5.03, 6.81], [-1.25, 5.04, 6.81], [-5.04, 7.55, 7.67], [-5.03, 5.04, 9.15], [-2.52, 6.3, 9.14], [-2.52, 8.8, 9.14], [-5.04, 7.56, 10.31], [-2.52, 7.56, 11.62], [-3.78, 5.04, 11.62], [-1.26, 5.04, 11.62], [-5.03, 7.56, 12.84], [-5.04, 5.03, 14.14], [-2.52, 6.3, 14.11], [-2.51, 8.82, 14.12], [-5.03, 7.55, 15.32], [-2.48, 7.56, 16.59], [-3.78, 5.03, 16.62], [-1.26, 5.05, 16.63], [-4.99, 7.54, 17.79], [-2.52, 12.59, 6.69], [-3.77, 10.07, 6.81], [-1.25, 10.08, 6.81], [-5.04, 12.59, 7.67], [-5.03, 10.07, 9.15], [-2.52, 11.34, 9.14], [-2.52, 13.84, 9.14], [-5.04, 12.59, 10.31], [-2.52, 12.59, 11.62], [-3.78, 10.07, 11.62], [-1.26, 10.07, 11.62], [-5.04, 12.59, 12.88], [-5.04, 10.08, 14.13], [-2.51, 11.33, 14.13], [-2.52, 13.85, 14.12], [-5.04, 12.59, 15.41], [-2.5, 12.6, 16.62], [-3.76, 10.09, 16.61], [-1.24, 10.09, 16.74], [-5.04, 12.59, 17.99], [-7.55, 7.56, 6.69], [-8.8, 5.03, 6.81], [-6.29, 5.04, 6.81], [-0.0, 2.52, 7.67], [-10.07, 5.04, 9.15], [-7.56, 6.3, 9.14], [-7.55, 8.8, 9.14], [0.0, 2.52, 10.31], [-7.56, 7.56, 11.62], [-8.81, 5.04, 11.62], [-6.3, 5.04, 11.62], [-0.01, 2.51, 12.84], [-5.04, 15.1, 14.13], [-7.56, 6.29, 14.1], [-7.55, 8.82, 14.1], [-0.0, 2.52, 15.32], [-7.56, 7.56, 16.53], [-8.82, 5.04, 16.64], [-6.29, 5.03, 16.61], [-0.06, 2.53, 17.79], [2.52, 7.56, 6.69], [1.27, 5.03, 6.81], [-6.29, 10.08, 6.81], [-0.0, 7.55, 7.67], [0.0, 5.04, 9.15], [2.52, 6.3, 9.14], [2.52, 8.8, 9.14], [0.0, 7.56, 10.31], [2.52, 7.56, 11.62], [1.26, 5.04, 11.62], [-6.3, 10.07, 11.62], [0.0, 7.56, 12.9], [-0.0, 5.05, 14.14], [2.51, 6.3, 14.12], [2.51, 8.81, 14.13], [-0.0, 7.57, 15.49], [2.5, 7.55, 16.62], [1.25, 5.04, 16.61], [-6.3, 10.07, 16.64], [0.04, 7.58, 18.15], [-2.52, 2.52, 6.69], [1.27, 10.07, 6.81], [3.79, 10.08, 6.81], [-0.0, 12.59, 7.67], [0.0, 10.07, 9.15], [-2.52, 1.27, 9.14], [-2.52, 3.77, 9.14], [-5.04, 2.52, 10.31], [-2.52, 2.52, 11.62], [1.26, 10.07, 11.62], [3.78, 10.07, 11.62], [-0.0, 12.59, 12.9], [-0.0, 10.07, 14.19], [2.51, 11.33, 14.12], [-2.52, 3.78, 14.11], [0.0, 12.57, 15.49], [-2.57, 2.52, 16.58], [1.24, 10.06, 16.74], [3.75, 10.06, 16.61], [-0.05, 12.57, 18.14], [-1.26, 1.25, 34.27], [-8.82, 5.02, 34.1], [0.63, 1.88, 32.15], [4.41, 9.43, 32.15], [-8.81, 5.02, 30.13], [-1.26, 1.25, 29.96], [0.63, 1.87, 27.87], [4.41, 9.43, 27.87], [-3.78, 2.5, 25.72], [-1.26, 1.24, 25.61], [4.4, 9.36, 23.5], [0.58, 1.83, 23.65], [-1.32, 1.23, 21.55], [-8.8, 5.02, 21.52], [4.94, 10.02, 19.08], [0.61, 2.26, 20.09], [1.26, 6.29, 34.27], [-6.3, 10.06, 34.1], [3.15, 6.92, 32.15], [1.89, 4.4, 32.15], [-6.29, 10.06, 30.13], [1.26, 6.28, 29.96], [3.15, 6.91, 27.87], [1.89, 4.39, 27.87], [-1.26, 7.54, 25.72], [1.26, 6.28, 25.61], [1.89, 4.47, 23.63], [3.18, 6.95, 23.49], [1.26, 6.3, 21.44], [-6.31, 10.07, 21.52], [-7.71, 8.82, 18.84], [2.66, 6.28, 18.92], [-5.04, 12.58, 34.27], [-2.52, 11.32, 34.1], [-3.15, 13.21, 32.15], [-4.41, 10.69, 32.15], [-2.52, 11.32, 30.13], [-5.03, 12.58, 29.96], [-3.15, 13.21, 27.87], [-4.41, 10.69, 27.87], [2.52, 8.8, 25.72], [-5.04, 12.58, 25.61], [-4.41, 10.75, 23.5], [-3.19, 13.17, 23.49], [-5.04, 12.59, 20.94], [-2.4, 11.27, 21.64], [-4.95, 10.13, 19.08], [-2.66, 13.87, 18.91], [-6.3, 3.77, 34.27], [-3.78, 2.51, 34.1], [-4.41, 4.4, 32.15], [-0.63, 11.95, 32.15], [-3.77, 2.5, 30.13], [-6.29, 3.76, 29.96], [-4.41, 4.39, 27.87], [-0.63, 11.95, 27.87], [-8.82, 5.02, 25.72], [-6.3, 3.76, 25.61], [-0.61, 11.9, 23.49], [-4.41, 4.28, 23.56], [-6.31, 3.73, 21.43], [-3.86, 2.49, 20.96], [-2.52, 11.37, 18.96], [-4.95, 5.05, 19.19], [-7.56, 7.55, 34.27], [-5.04, 6.28, 34.1], [-5.66, 8.17, 32.15], [-6.92, 5.66, 32.15], [-5.03, 6.28, 30.13], [-7.55, 7.54, 29.96], [-5.67, 8.17, 27.87], [-6.93, 5.65, 27.87], [-0.0, 3.76, 25.72], [-7.56, 7.54, 25.61], [-6.94, 5.57, 23.63], [-5.63, 8.22, 23.66], [-7.56, 7.54, 21.83], [-5.01, 6.19, 21.85], [-7.42, 6.3, 18.84], [-5.66, 7.8, 20.09], [-3.78, 8.81, 34.27], [-1.26, 7.54, 34.1], [-1.89, 9.43, 32.15], [-3.15, 6.91, 32.15], [-1.26, 7.54, 30.13], [-3.78, 8.8, 29.96], [-1.89, 9.43, 27.87], [-3.15, 6.91, 27.87], [-6.3, 10.06, 25.72], [-3.78, 8.8, 25.61], [-3.1, 6.92, 23.58], [-1.81, 9.43, 23.51], [-3.72, 8.81, 21.56], [-1.18, 7.57, 20.95], [-2.55, 6.3, 18.86], [-2.44, 8.84, 18.85], [-0.0, 10.06, 34.27], [2.52, 8.8, 34.1], [1.89, 10.69, 32.15], [0.63, 8.17, 32.15], [2.52, 8.8, 30.13], [0.0, 10.06, 29.96], [1.89, 10.69, 27.87], [0.63, 8.17, 27.87], [-2.52, 11.32, 25.72], [-0.0, 10.06, 25.61], [0.6, 8.22, 23.49], [1.8, 10.69, 23.51], [-0.0, 10.07, 19.93], [2.39, 8.85, 21.64], [2.52, 8.78, 18.96], [2.44, 11.32, 18.85], [-2.52, 5.03, 34.27], [-0.0, 3.76, 34.1], [-0.63, 5.66, 32.15], [-1.89, 3.14, 32.15], [0.0, 3.76, 30.13], [-2.52, 5.02, 29.96], [-0.63, 5.65, 27.87], [-1.89, 3.14, 27.87], [-5.04, 6.28, 25.72], [-2.52, 5.02, 25.61], [-1.95, 3.12, 23.58], [-0.64, 5.76, 23.57], [-2.52, 5.03, 21.5], [-0.04, 3.86, 21.85], [-2.51, 3.78, 18.86], [-0.1, 5.02, 19.19]], "relaxed_positions_A": [[-2.52, 7.56, 6.69], [-3.77, 5.03, 6.81], [-1.25, 5.04, 6.81], [-5.04, 7.55, 7.67], [-5.03, 5.04, 9.15], [-2.52, 6.3, 9.14], [-2.52, 8.8, 9.14], [-5.04, 7.56, 10.31], [-2.52, 7.56, 11.62], [-3.78, 5.04, 11.62], [-1.26, 5.04, 11.62], [-5.04, 7.56, 12.83], [-5.03, 5.03, 14.12], [-2.51, 6.29, 14.12], [-2.5, 8.82, 14.14], [-5.03, 7.56, 15.32], [-2.49, 7.55, 16.58], [-3.78, 5.03, 16.62], [-1.26, 5.04, 16.62], [-5.02, 7.55, 17.77], [-2.52, 12.59, 6.69], [-3.77, 10.07, 6.81], [-1.25, 10.08, 6.81], [-5.04, 12.59, 7.67], [-5.03, 10.07, 9.15], [-2.52, 11.34, 9.14], [-2.52, 13.84, 9.14], [-5.04, 12.59, 10.31], [-2.52, 12.59, 11.62], [-3.78, 10.07, 11.62], [-1.26, 10.07, 11.62], [-5.04, 12.59, 12.87], [-5.03, 10.08, 14.13], [-2.51, 11.33, 14.14], [-2.52, 13.85, 14.14], [-5.04, 12.59, 15.4], [-2.52, 12.6, 16.61], [-3.75, 10.09, 16.62], [-1.24, 10.09, 16.74], [-5.04, 12.59, 17.98], [-7.55, 7.56, 6.69], [-8.8, 5.03, 6.81], [-6.29, 5.04, 6.81], [-0.0, 2.52, 7.67], [-10.07, 5.04, 9.15], [-7.56, 6.3, 9.14], [-7.55, 8.8, 9.14], [0.0, 2.52, 10.31], [-7.56, 7.56, 11.62], [-8.81, 5.04, 11.62], [-6.3, 5.04, 11.62], [-0.0, 2.52, 12.83], [-5.04, 15.11, 14.13], [-7.56, 6.29, 14.11], [-7.55, 8.82, 14.11], [-0.01, 2.52, 15.32], [-7.56, 7.55, 16.53], [-8.82, 5.03, 16.64], [-6.3, 5.03, 16.59], [-0.03, 2.53, 17.76], [2.52, 7.56, 6.69], [1.27, 5.03, 6.81], [-6.29, 10.08, 6.81], [-0.0, 7.55, 7.67], [0.0, 5.04, 9.15], [2.52, 6.3, 9.14], [2.52, 8.8, 9.14], [0.0, 7.56, 10.31], [2.52, 7.56, 11.62], [1.26, 5.04, 11.62], [-6.3, 10.07, 11.62], [0.0, 7.56, 12.88], [-0.0, 5.05, 14.12], [2.52, 6.3, 14.14], [2.51, 8.82, 14.14], [0.0, 7.56, 15.45], [2.52, 7.55, 16.61], [1.26, 5.04, 16.59], [-6.29, 10.08, 16.64], [0.05, 7.59, 18.04], [-2.52, 2.52, 6.69], [1.27, 10.07, 6.81], [3.79, 10.08, 6.81], [-0.0, 12.59, 7.67], [0.0, 10.07, 9.15], [-2.52, 1.27, 9.14], [-2.52, 3.77, 9.14], [-5.04, 2.52, 10.31], [-2.52, 2.52, 11.62], [1.26, 10.07, 11.62], [3.78, 10.07, 11.62], [-0.0, 12.58, 12.88], [-0.0, 10.07, 14.18], [2.5, 11.33, 14.13], [-2.53, 3.78, 14.12], [-0.0, 12.58, 15.45], [-2.55, 2.52, 16.58], [1.24, 10.06, 16.74], [3.75, 10.06, 16.62], [-0.05, 12.56, 18.04], [-1.26, 1.26, 34.34], [-8.82, 5.03, 34.17], [0.63, 1.88, 32.22], [4.41, 9.44, 32.22], [-8.81, 5.03, 30.2], [-1.26, 1.25, 30.03], [0.63, 1.88, 27.93], [4.41, 9.44, 27.94], [-3.78, 2.51, 25.78], [-1.26, 1.25, 25.68], [4.41, 9.38, 23.57], [0.6, 1.83, 23.71], [-1.29, 1.25, 21.6], [-8.79, 5.03, 21.53], [4.93, 10.03, 19.09], [0.59, 2.35, 20.09], [1.26, 6.29, 34.34], [-6.3, 10.07, 34.17], [3.15, 6.92, 32.22], [1.89, 4.4, 32.22], [-6.29, 10.07, 30.2], [1.26, 6.29, 30.03], [3.14, 6.91, 27.93], [1.89, 4.4, 27.94], [-1.26, 7.55, 25.78], [1.26, 6.29, 25.68], [1.91, 4.48, 23.69], [3.18, 6.95, 23.54], [1.25, 6.32, 21.45], [-6.32, 10.06, 21.53], [-7.67, 8.83, 18.85], [2.65, 6.28, 18.93], [-5.04, 12.59, 34.34], [-2.52, 11.33, 34.17], [-3.15, 13.22, 32.22], [-4.41, 10.7, 32.22], [-2.52, 11.32, 30.2], [-5.04, 12.58, 30.03], [-3.15, 13.21, 27.93], [-4.41, 10.7, 27.94], [2.52, 8.8, 25.78], [-5.04, 12.58, 25.68], [-4.42, 10.75, 23.57], [-3.18, 13.18, 23.54], [-5.04, 12.59, 20.96], [-2.41, 11.28, 21.66], [-4.94, 10.11, 19.09], [-2.65, 13.87, 18.93], [-6.3, 3.77, 34.34], [-3.78, 2.51, 34.17], [-4.41, 4.4, 32.22], [-0.63, 11.96, 32.22], [-3.78, 2.51, 30.2], [-6.29, 3.77, 30.03], [-4.41, 4.4, 27.93], [-0.63, 11.96, 27.94], [-8.82, 5.03, 25.78], [-6.3, 3.77, 25.68], [-0.62, 11.9, 23.55], [-4.4, 4.28, 23.61], [-6.29, 3.73, 21.45], [-3.83, 2.48, 21.03], [-2.51, 11.37, 18.96], [-4.97, 5.03, 19.15], [-7.56, 7.55, 34.34], [-5.04, 6.29, 34.17], [-5.67, 8.18, 32.22], [-6.93, 5.66, 32.22], [-5.03, 6.29, 30.2], [-7.55, 7.55, 30.03], [-5.67, 8.17, 27.93], [-6.93, 5.66, 27.94], [-0.0, 3.77, 25.78], [-7.56, 7.55, 25.68], [-6.95, 5.58, 23.68], [-5.64, 8.22, 23.71], [-7.56, 7.55, 21.87], [-5.0, 6.19, 21.9], [-7.45, 6.28, 18.85], [-5.64, 7.72, 20.09], [-3.78, 8.81, 34.34], [-1.26, 7.55, 34.17], [-1.89, 9.44, 32.22], [-3.15, 6.92, 32.22], [-1.26, 7.55, 30.2], [-3.78, 8.81, 30.03], [-1.89, 9.43, 27.93], [-3.15, 6.92, 27.94], [-6.3, 10.06, 25.78], [-3.78, 8.8, 25.68], [-3.1, 6.93, 23.63], [-1.83, 9.44, 23.57], [-3.75, 8.81, 21.6], [-1.21, 7.58, 21.02], [-2.58, 6.3, 18.9], [-2.45, 8.83, 18.87], [-0.0, 10.07, 34.34], [2.52, 8.81, 34.17], [1.89, 10.7, 32.22], [0.63, 8.18, 32.22], [2.52, 8.81, 30.2], [0.0, 10.07, 30.03], [1.89, 10.69, 27.93], [0.63, 8.18, 27.94], [-2.52, 11.32, 25.78], [-0.0, 10.06, 25.68], [0.62, 8.22, 23.55], [1.82, 10.69, 23.57], [-0.0, 10.07, 19.94], [2.41, 8.85, 21.66], [2.5, 8.78, 18.96], [2.45, 11.32, 18.87], [-2.52, 5.03, 34.34], [-0.0, 3.77, 34.17], [-0.63, 5.66, 32.22], [-1.89, 3.14, 32.22], [0.0, 3.77, 30.2], [-2.52, 5.03, 30.03], [-0.63, 5.66, 27.93], [-1.89, 3.14, 27.94], [-5.04, 6.29, 25.78], [-2.52, 5.03, 25.68], [-1.95, 3.12, 23.63], [-0.64, 5.78, 23.61], [-2.52, 5.03, 21.55], [-0.04, 3.87, 21.91], [-2.47, 3.77, 18.9], [-0.08, 5.04, 19.15]], "largest_force_eV_per_A": 0.045}, "notes_on_the_results": {"warnings": ["The joined cell has rearranged, moving an atom of Al in ZrAl₃ by 2.0 Å, and another search could end elsewhere."]}, "run_times": ["structure search with the learned potential PET-MAD and D3 (228 atoms): 374 s on 16 vCPUs (Intel Xeon).", "r²SCAN+rVV10 relaxation of a slab in our DFT code, 7 runs (100 to 228 atoms): 70 to 674 s each on 16 vCPUs (AMD EPYC, Intel Xeon).", "r²SCAN+rVV10 single point of a slab in our DFT code, 3 runs (228 atoms): 423 to 591 s each on 60 vCPUs (AMD EPYC, Intel Xeon).", "r²SCAN+rVV10 single point of a slab in our DFT code, 4 runs (100 to 128 atoms): 85 to 321 s each on 16 vCPUs (Intel Xeon)."]}